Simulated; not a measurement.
{"formula": "BiCrO4", "space_group": "Cmmm", "property": "magnetocrystalline anisotropy and orbital moments", "method": {"name": "r²SCAN with spin–orbit coupling, by second variation with a local stand-in for r²SCAN's exchange–correlation kernel in the spins' response", "program": "dft", "known_error": "On insulators with first-row d³ or high-spin d⁵ ions in our tests, it missed the measured anisotropy by up to 0.35 meV per magnetic atom."}, "notes": ["The finest k-mesh has 2,048 points, with 87 empty bands and a smearing of 0.1 eV.", "The remaining notes are on the crystal's structure and ground state.", "In our tests on oxides, the gap in r²SCAN with a U missed measured ones by 0.5 eV on average, and was about as often too wide as too narrow.", "r²SCAN+U can choose the wrong magnetic order, or give one to a crystal that really has none."], "caution": "Some of these results are doubtful; see the notes after them.", "structure": {"cell": {"a": 6.545, "b": 6.675, "c": 3.232}, "sites": [["Bi", "2a", 0, 0, 0], ["Cr", "2c", 0.5, 0, 0.5], ["O", "4g", 0.3169, 0, 0], ["O", "4j", 0, 0.2044, 0.5]], "relaxed_in": "r²SCAN+U (U = 1 eV on Cr)", "starting_structure": "a calculated one from the Open Quantum Materials Database"}, "values": {"anisotropy_constant_MJ_per_m3": null}, "ground_state": {"method": "r²SCAN+U", "program": "dft", "energy_above_hull_meV_per_atom": 145, "magnetic_order": "antiferromagnetic"}, "notes_on_the_results": {"notes": ["None of the figures below is given as a value, since r²SCAN loses the gap that the crystal has in its ground state.", "Spin–orbit coupling is added to the collinear state by second variation. In r²SCAN the spin moments within atomic spheres are Cr ±2.36 μB. This calculation leaves out the U, so its moments and gap differ from the ground state's.", "The easiest direction comes out as c. Spins along [0.38 1 0] cost 0.066 meV per magnetic atom more, and along [1 −0.37 0], the hardest, 0.151. The barrier between the first two is K = 0.149 MJ/m³, to within about 0.010 from the k-points and their smearing. The order has less symmetry than the crystal, and this is for the domain whose spins are reversed by the shortest step along [1 −1 0] and kept by that along [110].", "Orbital moments within atomic spheres, in second variation, with the spins along c and then along [0.38 1 0], and positive where parallel to the atom's spin: Cr −0.042 and −0.034 μB.", "In the calculated order, spins are parallel out to 3.23 Å, and opposed in half of the Cr–Cr pairs at 4.67 Å and in half at 5.68 Å. The real crystal's pattern can be another.", "The remaining notes are on the crystal's structure and ground state.", "Another structure of this formula, one built by analogy with a form of BiVO₄, in space group I4_1/a, lies 83 meV per atom below the crystal.", "In its magnetic order, a distortion shifts atoms by up to 0.01 Å, which is averaged out in the structure that is given."]}, "run_times": {"this_property": ["r²SCAN single point with force-theorem magnetic anisotropy, 3 runs (12 atoms, spin-polarised): from 31 s (120 k-points) to 3.0 min (256 k-points, 2,048-point k-mesh for the non-self-consistent bands) on 16 vCPUs (Intel Xeon), summing to 4.6 min.", "pymatgen, Ewald sums of magnetic dipoles: 1 s on 4 vCPUs (Intel Xeon).", "Together these used 74 vCPU-minutes."]}}